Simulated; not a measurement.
{"formula": "Y2Co3NiGe4", "space_group": "P-4m2", "property": "plasma frequency and Fermi velocity", "method": {"name": "r²SCAN", "program": "The DFT code and BoltzTraP2 26.3.1", "known_error": "In our tests on 28 metals, its plasma frequencies missed the measured ones by 13% in the median and were mostly too high, most of all in the magnets Fe and FeSn, at 1.7 and 2.6 times the measured."}, "notes": ["BoltzTraP2 interpolated the bands from 459 irreducible k-points. The sums over the Fermi surface are at 300 K, without spin–orbit coupling. The plasma frequency is Drude's, unscreened. All electrons are taken to have one mean free path λ, which isn't calculated. Correlations that make electrons heavier are left out.", "These are the figures of the magnetic order that is given, and can change much with that order.", "The remaining notes are on the crystal's structure and ground state.", "r²SCAN puts the magnetic metals Cr, Fe and Co too low in energy beside many of their compounds, so one that has been made can seem unstable, most of all where that element is among its competing phases.", "r²SCAN can give a metal moments that are too large, or that the real one lacks, and can choose the wrong order."], "values": {"plasma_frequency_eV": 3.83, "rms_fermi_velocity_1e5_m_per_s": 3.74, "resistivity_times_mean_free_path_1e-16_ohm_m2": 13.2, "lowest_plasma_frequency_eV": 2.62, "highest_plasma_frequency_eV": 4.31, "resistivity_times_mean_free_path_along_best_axis_1e-16_ohm_m2": 10.9, "resistivity_times_mean_free_path_along_worst_axis_1e-16_ohm_m2": 23.3}, "structure": {"cell": {"a": 4.067, "c": 9.474}, "sites": [["Y", "2g", 0, 0.5, 0.2496], ["Co", "1a", 0, 0, 0], ["Co", "2g", 0, 0.5, 0.6245], ["Ni", "1b", 0.5, 0.5, 0], ["Ge", "1c", 0.5, 0.5, 0.5], ["Ge", "1d", 0, 0, 0.5], ["Ge", "2g", 0, 0.5, 0.8685]], "relaxed_in": "r²SCAN", "starting_structure": "a calculated one from the Alexandria database"}, "ground_state": {"method": "r²SCAN", "program": "dft", "energy_above_hull_meV_per_atom": 59, "magnetic_order": "antiferromagnetic"}, "notes_on_the_results": {"notes": ["The plasma frequency is 4.31 eV in the ab plane and 2.62 along c, with a root mean square of 3.83. On their own k-mesh, these sums have 0.63 states per eV and atom at the Fermi level.", "The resistivity times λ is 10.9 × 10⁻¹⁶ Ω m² in the ab plane and 23.3 along c, with a harmonic mean of 13.2."]}, "run_times": {"this_property": ["r²SCAN single point with band energies, 8 runs (20 atoms, 288 k-points, spin-polarised): from 52 s (bands at 40 k-points) to 3.9 min (bands at 320 k-points) on 16 vCPUs (AMD EPYC), summing to 19 min.", "BoltzTraP2, band interpolation and Boltzmann transport, 4 runs (20 atoms): from 6 s (30 bands, 200 irreducible k-points) to 8 s (32 bands, 84 irreducible k-points) on 4 vCPUs (Intel Xeon), summing to 28 s.", "Together these used 5.1 vCPU-hours."]}}